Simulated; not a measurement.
{"material": "amorphous SiO₂/largely crystalline HfO₂ with an oxide layer of 75% Zr and 25% Ga", "family": "dipole layers between amorphous silica and largely crystalline hafnia", "design": {"dopant": "Ga", "codopant": "Zr", "share": 75}, "added_cations_1e14_per_cm2": {"Ga": 1.81, "Zr": 5.44}, "method": "Learned potentials made this structure. NEP89 quenched the two films, and PET-MAD relaxed them, and then, with every mass set to 25 u, melted the middle of the stack at 5000 K, held it at 3200 K for 4.5 ps, cooled it to 1400 K in 9 ps and then to 100 K, and relaxed it. r²SCAN at 500 eV (PAW, Γ point, dipole correction) then relaxed it for up to 12 steps, towards 0.12 eV/Å. Atoms tagged 0 stayed where the potentials put them, and those tagged 2 moved as one body. The undoped stacks' and crystalline oxides' values were calculated beforehand in the DFT code, with the same PAW files. A threshold shift is the vacuum step of a blank, which is the same stack with a layer of HfO₂, less this stack's.", "check_against_measurements": "This method missed its check: for six elements, differences between mean shifts were 0.32 V off, where 0.25 was allowed and predicting no change gives 0.44. That supports a large change's direction, and not its size. The other quantities are unchecked. No measured shift was compared for Ga. No measured shift was compared for Zr.", "limits": "There is no silicon channel, gate metal or fixed charge, and the layer was put at the interface by hand. The potentials have no explicit long-range electrostatics. PET-MAD's energies favour large dipoles more than r²SCAN's do, so it probably exaggerates differences between layers. The slab's free faces can set its gap. The melt's height is fixed by an assumed volume for each oxide, which the added thickness mostly repeats.", "note": "This is one small glass. Its step scatters from glass to glass by 0.6 to 1.2 V, depending on the layer, so only the mean of many is a prediction. A state's shares are as the DFT code divides it among the atoms, and another division would give other shares.", "zero_of_the_shifts": "The blank only adds HfO₂ to HfO₂, which should shift nothing, yet its vacuum step lies 0.26 ± 0.05 V from that of the stack with no layer, for an unknown cause. So the zero of these shifts is unsure by about that much, and those from the blank were mostly more negative than the measured ones. This layer's mean shift is negative from the blank and positive from the stack with no layer, so the calculation doesn't show which way it moves a threshold.", "threshold_shift_of_all_cells_V": {"mean": -0.152, "standard_error": 0.068, "cells": 128, "mean_from_the_stack_with_no_layer": 0.113}, "r2SCAN": {"vacuum_step_hafnia_less_silica_eV": -1.428, "slab_gap_eV": 3.95, "highest_filled_state_shares": {"Si": 0.0, "O": 0.94, "Hf": 0.05, "Zr": 0.01, "Ga": 0.0}, "lowest_empty_state_shares": {"Si": 0.0, "O": 0.29, "Hf": 0.13, "Zr": 0.57, "Ga": 0.01}, "threshold_shift_V": -0.714, "largest_force_left_eV_per_angstrom": 0.108, "dopants": {"Ga": {"effective_coordination_number": 3.93, "oxygen_bond_angstrom": 1.847, "share_of_its_oxygens_on_Si": 0.12, "share_of_its_oxygens_on_Hf": 0.62}, "Zr": {"effective_coordination_number": 5.34, "oxygen_bond_angstrom": 2.091, "share_of_its_oxygens_on_Si": 0.26, "share_of_its_oxygens_on_Hf": 0.7}}, "Si_O_Si_bridges": 44, "oxygens_on_one_Si": 8, "O_O_bonds": 0}, "structure_from_the_learned_potentials": {"cell_angstrom": [10.5, 10.5, 29.0], "elements": "Si Si O O O Si O Si Si O O Si O O Si O O O O O O Si O O Si Si Si Si O O O Si O O O O Si O Si O O O O O Si O O O Si O O Si O Si O O Si O O O Si O Si O O O O O Si O Si O Hf O Hf O O O O O O O O O Hf Hf Hf Hf O O O O O O O Hf Hf Hf O O O O O Hf Hf O O O O Hf O Hf O O O Hf O Hf Hf O Hf O O Hf O O O O Hf Hf Hf O Hf O O O O O Hf O Hf O O O O O O Zr O Zr O Zr O O O Ga O Zr O O O O O O Zr Zr Ga", "tags": "11010011101110000100101101000010011000100000001101111100010111110011101111111111112121212122211211222122222122221212212212121221212111212111122211111111111111111111111", "positions_angstrom": [[6.825, 5.032, 12.984], [5.758, 7.539, 9.465], [6.332, 1.3, 5.15], [1.218, 7.582, 12.003], [5.314, 8.679, 8.357], [4.929, 1.329, 6.003], [4.157, 2.216, 11.387], [7.799, 3.932, 10.506], [10.333, 0.661, 12.577], [9.841, 3.925, 6.877], [6.577, 2.884, 10.67], [7.491, 0.5, 12.706], [1.233, 3.163, 11.384], [1.359, 10.039, 5.396], [8.41, 9.022, 7.344], [3.289, 8.158, 5.576], [5.456, 6.79, 6.373], [7.391, 5.231, 11.424], [3.045, 9.826, 7.589], [9.927, 9.384, 6.915], [4.558, 6.601, 9.978], [8.284, 3.799, 7.338], [2.329, 1.294, 9.819], [7.794, 10.3, 11.3], [10.483, 0.13, 6.041], [10.181, 8.067, 12.308], [7.74, 1.018, 5.924], [6.879, 6.454, 7.067], [4.402, 2.863, 6.083], [0.426, 1.409, 6.911], [0.057, 0.968, 10.99], [3.821, 6.833, 6.356], [3.861, 0.31, 5.313], [5.465, 4.096, 12.767], [0.026, 3.916, 13.505], [8.003, 7.577, 6.739], [0.567, 2.962, 7.303], [3.082, 6.84, 7.834], [0.987, 2.081, 10.212], [7.867, 2.301, 6.91], [8.279, 9.181, 8.936], [9.19, 0.723, 5.17], [6.716, 6.516, 8.687], [3.444, 5.372, 5.729], [4.472, 10.071, 8.362], [1.948, 3.514, 6.728], [8.873, 1.305, 13.055], [4.469, 10.448, 9.924], [2.856, 9.693, 5.959], [3.251, 4.137, 16.262], [9.131, 3.333, 11.217], [3.452, 5.838, 9.056], [6.588, 8.163, 10.694], [10.428, 3.993, 11.899], [8.104, 3.951, 8.93], [0.556, 2.949, 8.921], [3.469, 4.04, 6.679], [9.315, 8.109, 10.939], [7.447, 10.14, 6.706], [10.371, 9.591, 12.822], [5.577, 2.713, 11.928], [3.024, 10.471, 12.097], [1.614, 6.045, 11.596], [9.193, 7.444, 13.416], [3.98, 4.497, 8.184], [5.157, 0.792, 7.537], [2.257, 5.716, 10.124], [6.213, 1.471, 12.794], [3.498, 0.845, 10.835], [7.414, 4.981, 6.642], [8.015, 8.916, 10.482], [6.6, 6.414, 13.798], [7.74, 6.553, 19.703], [9.52, 7.873, 20.179], [7.72, 1.281, 19.713], [9.501, 5.288, 20.16], [9.504, 0.059, 19.996], [7.555, 2.931, 18.398], [9.228, 4.308, 16.361], [7.81, 0.006, 18.133], [2.6, 0.089, 19.531], [9.435, 2.568, 20.196], [2.431, 9.56, 23.842], [5.882, 7.934, 20.139], [2.428, 2.876, 22.316], [4.099, 6.871, 19.667], [5.928, 8.125, 22.322], [9.405, 9.15, 18.533], [4.179, 6.721, 21.836], [5.907, 2.639, 20.275], [9.43, 9.556, 23.847], [7.678, 9.243, 22.029], [2.428, 1.5, 23.789], [8.386, 5.677, 18.043], [0.83, 3.032, 15.664], [4.181, 0.21, 23.414], [0.597, 1.179, 16.31], [9.348, 3.94, 18.586], [2.429, 6.75, 23.792], [0.679, 9.243, 22.026], [0.682, 6.722, 21.835], [5.939, 0.16, 19.904], [0.679, 3.993, 22.024], [5.929, 2.876, 22.316], [7.68, 0.209, 23.415], [2.427, 4.308, 23.843], [7.677, 6.723, 21.836], [1.073, 5.869, 15.401], [4.178, 1.472, 21.832], [7.679, 5.46, 23.415], [0.681, 1.471, 21.831], [9.429, 2.876, 22.316], [5.87, 5.543, 19.342], [5.93, 4.304, 23.845], [0.4, 2.454, 18.158], [4.179, 5.46, 23.417], [7.68, 1.472, 21.832], [1.956, 4.328, 14.549], [0.68, 5.459, 23.414], [9.43, 6.746, 23.789], [0.732, 1.172, 19.721], [4.179, 3.994, 22.028], [2.339, 7.743, 20.217], [9.429, 8.126, 22.32], [1.846, 10.104, 15.682], [4.182, 9.246, 22.025], [9.429, 1.496, 23.785], [0.839, 1.235, 13.701], [2.43, 8.126, 22.319], [4.253, 1.378, 19.653], [0.68, 0.21, 23.412], [8.948, 7.729, 16.047], [6.062, 9.262, 18.357], [4.469, 2.999, 18.204], [5.928, 9.554, 23.85], [7.802, 4.062, 13.81], [9.43, 4.306, 23.843], [2.412, 2.616, 20.019], [10.074, 6.198, 16.603], [7.69, 8.06, 18.414], [0.718, 6.479, 19.704], [5.93, 1.494, 23.784], [7.68, 3.994, 22.026], [5.926, 6.745, 23.791], [3.231, 2.429, 14.345], [0.617, 5.022, 18.143], [2.589, 1.594, 17.19], [2.284, 3.722, 18.042], [2.825, 5.376, 19.197], [7.651, 7.919, 14.626], [2.368, 5.305, 12.81], [4.336, 2.228, 16.12], [6.27, 1.904, 15.8], [0.072, 5.501, 11.402], [4.65, 0.344, 17.78], [6.225, 0.119, 15.424], [0.308, 7.583, 18.03], [9.167, 3.07, 14.865], [9.23, 1.292, 15.816], [6.413, 8.993, 16.216], [0.594, 10.335, 17.974], [4.363, 0.213, 15.136], [4.104, 8.29, 18.129], [7.205, 9.904, 13.891], [2.825, 9.908, 17.58], [2.76, 0.505, 13.975], [5.995, 3.827, 18.844]]}, "structure_after_r2SCAN": {"cell_angstrom": [10.5, 10.5, 29.0], "elements": "Si Si O O O Si O Si Si O O Si O O Si O O O O O O Si O O Si Si Si Si O O O Si O O O O Si O Si O O O O O Si O O O Si O O Si O Si O O Si O O O Si O Si O O O O O Si O Si O Hf O Hf O O O O O O O O O Hf Hf Hf Hf O O O O O O O Hf Hf Hf O O O O O Hf Hf O O O O Hf O Hf O O O Hf O Hf Hf O Hf O O Hf O O O O Hf Hf Hf O Hf O O O O O Hf O Hf O O O O O O Zr O Zr O Zr O O O Ga O Zr O O O O O O Zr Zr Ga", "tags": "11010011101110000100101101000010011000100000001101111100010111110011101111111111112121212122211211222122222122221212212212121221212111212111122211111111111111111111111", "positions_angstrom": [[6.86, 4.95, 13.019], [5.75, 7.536, 9.461], [6.332, 1.3, 5.15], [1.218, 7.529, 11.992], [5.314, 8.679, 8.357], [4.929, 1.329, 6.003], [4.171, 2.164, 11.424], [7.807, 3.896, 10.509], [10.375, 0.604, 12.557], [9.841, 3.925, 6.877], [6.58, 2.849, 10.66], [7.542, 0.441, 12.718], [1.247, 3.128, 11.378], [1.359, 10.039, 5.396], [8.41, 9.022, 7.344], [3.289, 8.158, 5.576], [5.456, 6.79, 6.373], [7.409, 5.177, 11.46], [3.045, 9.826, 7.589], [9.927, 9.384, 6.915], [4.55, 6.599, 9.972], [8.284, 3.799, 7.338], [2.348, 1.289, 9.81], [7.839, 10.255, 11.307], [10.483, 0.13, 6.041], [10.177, 8.004, 12.279], [7.74, 1.018, 5.924], [6.879, 6.454, 7.067], [4.402, 2.863, 6.083], [0.426, 1.409, 6.911], [0.073, 0.938, 10.972], [3.821, 6.833, 6.356], [3.861, 0.31, 5.313], [5.5, 4.019, 12.8], [0.05, 3.83, 13.505], [8.003, 7.577, 6.739], [0.567, 2.962, 7.303], [3.082, 6.84, 7.834], [0.996, 2.061, 10.198], [7.867, 2.301, 6.91], [8.279, 9.181, 8.936], [9.19, 0.723, 5.17], [6.716, 6.516, 8.687], [3.444, 5.372, 5.729], [4.472, 10.071, 8.362], [1.948, 3.514, 6.728], [8.922, 1.252, 13.066], [4.489, 10.443, 9.923], [2.856, 9.693, 5.959], [3.274, 4.019, 16.278], [9.137, 3.287, 11.214], [3.447, 5.834, 9.054], [6.584, 8.146, 10.694], [10.436, 3.939, 11.902], [8.104, 3.951, 8.93], [0.556, 2.949, 8.921], [3.469, 4.04, 6.679], [9.303, 8.028, 10.915], [7.447, 10.14, 6.706], [10.349, 9.532, 12.774], [5.605, 2.653, 11.935], [3.027, 10.407, 12.072], [1.622, 5.989, 11.604], [9.206, 7.382, 13.405], [3.98, 4.497, 8.184], [5.157, 0.792, 7.537], [2.257, 5.682, 10.124], [6.26, 1.406, 12.779], [3.501, 0.815, 10.833], [7.414, 4.981, 6.642], [8.021, 8.876, 10.474], [6.614, 6.326, 13.846], [7.83, 6.42, 19.718], [9.621, 7.732, 20.201], [7.819, 1.143, 19.736], [9.606, 5.149, 20.175], [9.606, -0.079, 20.027], [7.656, 2.806, 18.439], [9.319, 4.172, 16.39], [7.911, -0.12, 18.163], [2.699, -0.032, 19.519], [9.547, 2.422, 20.21], [2.536, 9.395, 23.86], [5.979, 7.793, 20.16], [2.534, 2.711, 22.335], [4.199, 6.739, 19.685], [6.034, 7.96, 22.34], [9.505, 9.017, 18.567], [4.285, 6.556, 21.854], [6.001, 2.503, 20.288], [9.536, 9.391, 23.865], [7.784, 9.078, 22.048], [2.534, 1.335, 23.807], [8.459, 5.535, 18.071], [0.868, 2.897, 15.633], [4.287, 0.046, 23.432], [0.665, 1.062, 16.33], [9.451, 3.802, 18.61], [2.535, 6.585, 23.81], [0.785, 9.078, 22.045], [0.788, 6.558, 21.854], [6.036, 0.021, 19.924], [0.784, 3.828, 22.042], [6.035, 2.712, 22.335], [7.786, 0.044, 23.433], [2.532, 4.143, 23.861], [7.783, 6.558, 21.854], [1.126, 5.745, 15.423], [4.284, 1.307, 21.851], [7.785, 5.295, 23.434], [0.787, 1.306, 21.849], [9.535, 2.711, 22.334], [5.96, 5.407, 19.358], [6.036, 4.14, 23.864], [0.498, 2.32, 18.17], [4.284, 5.295, 23.436], [7.786, 1.307, 21.85], [1.991, 4.214, 14.547], [0.786, 5.294, 23.433], [9.535, 6.582, 23.808], [0.831, 1.03, 19.733], [4.285, 3.829, 22.047], [2.437, 7.606, 20.236], [9.535, 7.961, 22.339], [1.916, 10.01, 15.686], [4.288, 9.081, 22.044], [9.535, 1.331, 23.803], [0.909, 1.133, 13.673], [2.536, 7.961, 22.338], [4.356, 1.239, 19.66], [0.786, 0.046, 23.431], [8.988, 7.58, 16.056], [6.156, 9.132, 18.373], [4.56, 2.878, 18.211], [6.034, 9.389, 23.869], [7.837, 3.984, 13.85], [9.536, 4.141, 23.862], [2.508, 2.478, 20.036], [10.136, 6.07, 16.628], [7.787, 7.936, 18.442], [0.82, 6.344, 19.72], [6.036, 1.329, 23.802], [7.786, 3.829, 22.045], [6.032, 6.58, 23.81], [3.283, 2.327, 14.345], [0.713, 4.897, 18.158], [2.678, 1.478, 17.188], [2.371, 3.596, 18.074], [2.923, 5.249, 19.22], [7.695, 7.828, 14.646], [2.372, 5.25, 12.822], [4.388, 2.146, 16.118], [6.323, 1.816, 15.813], [0.078, 5.449, 11.418], [4.742, 0.217, 17.802], [6.286, 0.036, 15.444], [0.374, 7.443, 18.048], [9.219, 2.963, 14.877], [9.303, 1.171, 15.812], [6.494, 8.912, 16.238], [0.688, 10.203, 17.992], [4.429, 0.114, 15.15], [4.206, 8.161, 18.148], [7.255, 9.841, 13.9], [2.925, 9.782, 17.569], [2.825, 0.406, 13.971], [6.09, 3.694, 18.859]]}, "run_times": ["melt and quench of 2 cells with the learned potential PET-MAD, 64 runs (167 atoms): 3,161 to 8,061 s each on 4 vCPUs (AMD EPYC).", "r²SCAN relaxation, 128 runs (167 atoms): 102 to 1,540 s each on 16 vCPUs (AMD EPYC, Intel Xeon).", "HSE06 single point, 4 runs (167 atoms): 429 to 644 s each on 16 vCPUs (AMD EPYC)."]}